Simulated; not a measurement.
{"material": "amorphous As₄₆Sb₁₈Se₃₆", "family": "selector and phase-change alloys", "design": {"base": "As", "second": "Sb", "second_percent": 18, "third": "Se", "third_percent": 36, "fourth": null, "fourth_percent": 0}, "nominal_atomic_percent": {"As": 46.0, "Sb": 18.0, "Se": 36.0}, "method": "A learned potential (a NEP) cooled 6 melts of about 100 atoms (starting temperature 1200 K) at 0.7 K/ps, under 0.3 GPa, and another, PET-MAD, annealed them. r²SCAN+rVV10 then relaxed each glass's atoms and volume at 0 K. The melts were cooled under a load, which was chosen to bring six trial glasses near their measured densities. So fast a quench leaves more disorder than a real glass has, and the composition may really crystallise or unmix. The cells were relaxed in r²SCAN+rVV10 at one k-point, without spin, first by VASP and then more tightly by our DFT code, which moved a cell's atoms by up to 1.64 Å. The density, the neighbours, the spectrum and HSE06's levels are our DFT code's, of the cells as it left them. The moduli, the formation energy and any dielectric constant are VASP's, of the cells as VASP had left them. A cell counts as relaxed if no force is over 0.15 eV/Å. A learned potential proposes how the ions follow a strain or a field, and directions in which it slides are pinned. That can leave one cell's modulus a fifth too high. The moduli are Voigt's averages, an upper bound. Neighbours are counted within 0.4 Å of the sum of their covalent radii but not across four-membered rings, and their means are over the atoms. The mean bond length averages each kind of bond's median. The formation energy is from the elements' crystals and molecules, whose runs had their own cutoff and k-meshes, with no correction. The electrons' responses are plain r²SCAN's. The spectrum is our DFT code's, of independent electrons on a 2×2×2 mesh, with the empty bands raised by HSE06's shift. Tauc's line is fitted where α is 100,000 to 400,000 per cm. The index is at 1550 nm, from that spectrum alone. The index leaves out the defects' absorption, below the Tauc gap or under 0.25 eV in r²SCAN. From that cut up to the foot of the range of Tauc's fit, or to 0.2 eV above the cut if that is higher, ε₂ is capped by a curve of Tauc's form, (1 − cut/E)², which is scaled to meet the spectrum there, so that ε₂ falls to zero with no step. That shape is a choice. The index's standard error holds the cut and the cap still. A nearly gapless cell's index can be a fifth from the others'. In plain r²SCAN the mean gap of the cells is 0.77 eV at Γ, but 0.62 eV on the spectrum's mesh, so a gap at Γ can overstate a cell's band gap.", "check_against_measurements": {"summary": "Against measurements on chalcogenide films and glasses, this method's mean error, and its root-mean-square error in a change, were: density 3% low and 4% (32 cases, and 1 with no value); Young's modulus 14% low and 20% (32 cases); index 7% high and 11% (18 cases); dielectric constant κ 4% high and 24% (8 cases, and 2 with no value); Tauc gap 22% low and 29% (27 cases). Over amorphous materials of all sorts, they were 1% high and 2% for 50 bond lengths, and 1% high and 13% for 53 coordination numbers. Between like materials the Tauc gap did no better than predicting no change. There were too few cases to judge dielectric constant κ. No formation energy or thermal conductivity was compared. The check didn't have the cap on the spectrum, or our DFT code's relaxation, spectra and levels, so the errors with those are untested.", "properties": {"density": {"bar": "met", "least_change_taken_as_resolved": "10%"}, "Young's modulus": {"bar": "missed, with an error in a change of 20%, against a bar of 13% and 44% for predicting no change", "least_change_taken_as_resolved": "22%"}, "refractive index": {"bar": "missed, with an error in a change of 11%, against a bar of 3.5% and 22% for predicting no change", "least_change_taken_as_resolved": "13%"}, "mean bond length": {"bar": "missed, with an error in a change of 2.7% among films, against a bar of 2% and 22% for predicting no change", "least_change_taken_as_resolved": "4%"}, "mean coordination number": {"bar": "missed, with an error in a change of 13% (15% among films), against a bar of 10% and 69% for predicting no change", "least_change_taken_as_resolved": "17%"}}, "failed": {"Tauc gap, between like materials": "an error in a change of 29%, against a bar of 9% and 24% for predicting no change"}}, "density_g_per_cm3": {"mean": 4.933, "standard_error": 0.016, "cells": 6}, "youngs_modulus_gpa": null, "refractive_index": {"mean": 3.526, "standard_error": 0.034, "cells": 6}, "tauc_gap_ev": {"mean": 0.992, "standard_error": 0.032, "cells": 6}, "mean_coordination": {"mean": 2.69, "standard_error": 0.02, "cells": 6}, "mean_bond_length_angstrom": {"mean": 2.54, "standard_error": 0.002, "cells": 6}, "formation_energy_ev_per_atom": {"mean": -0.008, "standard_error": 0.003, "cells": 6}, "reuss_lower_bound_on_youngs_modulus_gpa": null, "neighbours": {"As": {"As": {"number": 2.094, "median_distance_angstrom": 2.489}, "Sb": {"number": 0.264, "median_distance_angstrom": 2.704}, "Se": {"number": 0.667, "median_distance_angstrom": 2.424}}, "Sb": {"As": {"number": 0.676, "median_distance_angstrom": 2.704}, "Sb": {"number": 0.056, "median_distance_angstrom": 3.006}, "Se": {"number": 2.389, "median_distance_angstrom": 2.629}}, "Se": {"As": {"number": 0.852, "median_distance_angstrom": 2.424}, "Sb": {"number": 1.194, "median_distance_angstrom": 2.629}}}, "spectrum": {"note": "Near and below the gap it includes the defect states that so fast a quench leaves. There one cell's transition can dominate, and so coarse a mesh can exaggerate it.", "photon_energy_ev": [0.5, 1.0, 1.5, 2.0, 2.5, 3.0, 3.5, 4.0], "epsilon_2": [0.0, 1.065, 3.658, 7.389, 10.369, 12.757, 13.623, 13.521]}, "each_cells_hse06_gap_between_levels_at_gamma_ev": [1.23, 0.988, 1.21, 0.699, 0.931, 1.262], "hse06_shift_of_the_spectrum_ev": 0.347, "each_cells_refractive_index": [3.495, 3.471, 3.52, 3.475, 3.685, 3.504], "notes_on_the_results": {"why_null": "Values of youngs_modulus_gpa and reuss_lower_bound_on_youngs_modulus_gpa that aren't known to be sound are left out.", "remarks": ["Cell 1 gave no response to a field. As VASP had left it, its electrons didn't converge along every axis, and its response is left out.", "Cell 2 gave no response to a field. As VASP had left it, its gap in r²SCAN is under 0.25 eV, which is too narrow for a finite field.", "Cell 3 gave no elastic constants. They came out unstable, which this method's noise can cause.", "Cell 4 gave no response to a field. As VASP had left it, its Born charges missed their sum rule by over 0.1 e an atom, as a stalled run's can, and it is left out.", "HSE06's highest filled and lowest empty levels at Γ may be a defect's.", "HSE06's shift is how much further apart it puts the six levels on each side of the gap, on average, than r²SCAN does.", "Tauc's line is fitted to the cells' mean r²SCAN spectrum of independent electrons, raised by HSE06's shift, where α is 100,000 to 400,000 cm⁻¹.", "The cells that have a spectrum have a mean density of 4.933 g/cm³.", "The index depends on the place and the shape of its cut. With a linear ramp from 0.2 eV below the cut to 0.2 eV above it, in place of the cap, it would be 3.581."]}, "run_times": ["melt and quench on a learned NEP in LAMMPS, and an anneal on PET-MAD-S 1.6, 6 runs (100 atoms): 1,048 to 1,310 s each on 4 vCPUs (AMD EPYC).", "r²SCAN+rVV10 relaxation in our DFT code, 6 runs (100 atoms): 68 to 348 s each on 8 vCPUs (AMD EPYC, Intel Xeon).", "r²SCAN optical spectrum and HSE06 levels in our DFT code, 6 runs (100 atoms): 118 to 160 s each on 16 vCPUs (AMD EPYC, Intel Xeon)."]}